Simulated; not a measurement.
{"formula": "Sc6TeO12", "space_group": "R-3", "property": "point defect", "of": {"defect": "C on O's site", "site": ["O", "18f", 0.0286, 0.1881, 0.8821]}, "method": {"name": "r²SCAN supercell at one k-point, searched from several starting structures in PBEsol, relaxed in VASP, given its energies by single points in our DFT code, corrected for its size, and set against HSE06's band edges", "program": "VASP 6.6.1 for the supercells' structures, with our DFT code for their energies, our DFT code for the band edges and the permittivity, and pydefect 0.10.1 for the correction", "known_error": "Twenty-four acceptors' levels were 0.26 eV from measured ones on average, and mostly too deep; formation energies were 0.5 eV off for Schottky and Frenkel pairs, nearly all in halides, and a like calculation of neutral oxygen vacancies was 0.8 eV off. All those tests but the oxygen vacancies' had VASP's energies for the supercells, and not our DFT code's. The cells weren't relaxed again in our DFT code, which would usually change the energies only slightly. A capture's relaxation and emission peak are more sensitive to that."}, "notes": ["The remaining notes are on the crystal's structure and ground state.", "The gap in r²SCAN is typically 20 to 30% too narrow, by our tests."], "caution": "Some of these results are doubtful; see the notes after them.", "values": {"host_band_gap_eV": 5.4, "stable_charges": null, "transition_levels": [{"charges": "+4/+3", "above_valence_band_eV": 2.1, "below_conduction_band_eV": 3.3}, {"charges": "+3/+2", "above_valence_band_eV": 2.23, "below_conduction_band_eV": 3.17}, {"charges": "+2/+1", "above_valence_band_eV": 2.69, "below_conduction_band_eV": 2.72}, {"charges": "+1/0", "above_valence_band_eV": null, "below_conduction_band_eV": null}, {"charges": "0/-1", "above_valence_band_eV": null, "below_conduction_band_eV": null}, {"charges": "-1/-2", "above_valence_band_eV": 3.52, "below_conduction_band_eV": 1.88}], "formation_energy_with_fermi_level_at_valence_band_top_eV": {"+4": -3.73, "+3": -1.62, "+2": null, "+1": 3.3, "0": null, "-1": 9.83, "-2": 13.35}, "formation_energy_with_fermi_level_in_mid_gap_eV": null, "growth_for_these_energies": {"favours_the_defect": "most", "chemical_potentials_from_elements_at_0_K_eV": {"C": -0.51, "O": -1.8}, "in_equilibrium_with": ["elemental Te", "solid Sc₂O₃ from the Materials Project", "solid Sc₂(CO₃)₃ (structure by analogy)"]}, "unpaired_electrons": {"+4": 0, "+3": 1, "+2": null, "+1": 1, "0": 0, "-1": 1, "-2": 0}}, "structure": {"cell": {"a": 9.253, "c": 8.734}, "sites": [["Sc", "18f", 0.0342, 0.2491, 0.64], ["Te", "3a", 0, 0, 0], ["O", "18f", 0.0252, 0.2182, 0.3959], ["O", "18f", 0.0286, 0.1881, 0.8821]], "relaxed_in": "r²SCAN", "starting_structure": "a calculated one from the Materials Cloud three-dimensional crystals database, as copied in the data set Massive Atomic Diversity"}, "ground_state": {"method": "r²SCAN", "program": "our DFT code", "energy_above_hull_meV_per_atom": 0, "magnetic_order": "none"}, "notes_on_the_results": {"notes": ["Charges from +4 to −2 were calculated, in a supercell of 114 atoms whose images lie 11.1 Å apart. There, at one mean-value k-point, away from Γ, VASP relaxed 27 defect structures with PBEsol, and then, with r²SCAN, the best at each charge that the defect held. A relaxation stops, often at its first step in the second functional, once it is predicted to gain under 4 meV more in the first or 8 meV in the second, and that gain is counted. One that runs out of steps may have up to 50 meV left. The size correction (after Kumagai and Oba) uses a static permittivity of 17.1 to 18.2 by axis. Of two sites it is on the one that is lowest at a charge of −2, by 2.05 eV in PBEsol. Its other charges were started only there, and on another site its levels may differ.", "Aligned by the mean electrostatic potential, HSE06's valence-band top lies 0.71 eV below r²SCAN's, and its conduction-band bottom 0.44 eV above r²SCAN's, whose gap is 4.26 eV with the supercell's settings. These values leave out spin–orbit coupling, which hardly changes the ground state's gap. Unless it is said below, a deep level stays put while those edges move, so its depth changes by that edge's shift.", "The formation energies and levels are from single points in our DFT code with r²SCAN, at the same k-point, on the structures that VASP relaxed: the perfect cell's and the defect's at charges of +4, +3, +2, +1, 0, −1 and −2. The elements' energies are our DFT code's too, as the chemical potentials are. The structures, the spins, the orbitals that decide which states count and the relaxation that follows a capture are VASP's. So are r²SCAN's own gap and band edges above, and the energy by which the perfect crystal traps a carrier, which therefore compares only roughly with the energies here.", "At a charge of −2, it has 1 Te at 1.95 Å and 3 Sc at 2.14 to 2.28 Å, where O had 1 Te at 1.92 Å and 3 Sc at 2.18 to 2.66 Å. At a charge of −1, with one unpaired electron and 60% of the atoms' spin on one C, it has 1 Te at 1.99 Å and 3 Sc at 2.21 to 2.47 Å, where O had 1 Te at 1.92 Å and 3 Sc at 2.18 to 2.66 Å. At a charge of +1, with one unpaired electron and 54% of the atoms' spin on one C, it has 1 O at 1.36 Å, 1 Te at 2.08 Å and 2 Sc at 2.20 to 2.68 Å, where O had 1 Te at 1.92 Å and 3 Sc at 2.18 to 2.66 Å (of which 1 Sc is now 2.82 Å away), and lies 0.6 Å off the site, and one O atom has moved 1.1 Å towards the defect's site. At a charge of +2, it has 1 O at 1.26 Å, 1 Te at 2.11 Å and 1 Sc at 2.17 Å, where O had 1 Te at 1.92 Å and 3 Sc at 2.18 to 2.66 Å (of which 2 Sc are now 2.96 to 3.12 Å away), and lies 0.7 Å off the site, and one O atom has moved 1.2 Å towards the defect's site. At a charge of +3, with one unpaired electron and 88% of the atoms' spin on one Te and four O, it has 2 O at 1.28 Å, where O had 1 Te at 1.92 Å and 3 Sc at 2.18 to 2.66 Å (of which 3 Sc are now 2.43 to 3.23 Å away and 1 Te is now 2.16 Å away), and lies 0.9 Å off the site, and one O atom has moved 1.9 Å towards the defect's site.", "The closed shell at a charge of 0 came out unstable beside a stable open one, from whose structure it wasn't started. So a lower form or spin of it may have been missed, and its energy and levels aren't settled. That charge may be the lowest in mid-gap, so the energy there isn't settled.", "These numbers aren't settled, and are only for information. With the Fermi level at the valence-band top, the formation energy came out at 6.72 eV at a charge of 0. Counted from the valence-band top, the runs put the level (+1/−1) at 3.27 eV.", "O₂ is taken as no richer than at 1000 K and 1 bar, and all else is at 0 K. With the Fermi level near enough to the valence-band top its energy is below zero, so it would form until it had pushed the Fermi level back.", "The size correction reaches 1.5 eV, so the energy at a charge of +4 is less sure. The charge +3 is stable by only 0.07 eV, which is within this method's error, so it may not be stable at all. Its structure at a charge of +4 and 0 isn't described here, and may differ by bonds that are broken or made. No charge more positive than +4 was calculated, though it may reach one, so a level may be missing, and the formation energy too high. Only the nearest neighbours are listed, so longer bonds may be left out. HSE06 often makes so wide a gap too narrow, by a few tenths of an eV or, in the widest, by over 2 eV, so levels may lie further from one edge or both than is given, and one just inside the true gap may be missed. The edges' error also passes into the formation energies of charged states, and of those with a shallow or localised carrier.", "With two or more holes, this defect may have a lower structure than the search found, since the atoms around it can then bond or move in more ways than were tried. So the values that this is likeliest to change aren't given, and the others are for the structures that were found."]}, "run_times": {"this_property": ["Our DFT code, HSE06 single point with band energies (19 atoms, 3×3×3 k-mesh, bands at 5 k-points): 76 s on 16 vCPUs (AMD EPYC).", "Our DFT code, r²SCAN single point with band energies (19 atoms, 100 k-points, bands at 4 k-points): 11 s on 4 vCPUs (AMD EPYC).", "Our DFT code, r²SCAN DFPT Γ-point phonons, permittivity and Born charges with their ground state (19 atoms, 54 k-points, further k-points of its own for the field's response): 33 s on 16 vCPUs (AMD EPYC).", "pydefect, finite-size charge corrections, 29 runs: 2 to 5 s each on 4 vCPUs, summing to 79 s.", "Our DFT code, r²SCAN single point, 8 runs (114 atoms, 1 k-point): from 40 s to 2.9 min (spin-polarised, charged cell) on 4 vCPUs (Intel Xeon), summing to 11 min.", "Its runs, timed or not, include those on the perfect crystal, and any on an element, but not those behind its hull of competing phases."]}}